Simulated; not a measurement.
{"formula": "Cs3Sc2NpTe6", "space_group": "C2/m", "property": "magnetic ordering temperature, exchange couplings and magnons", "method": {"name": "r²SCAN linear response, with a classical Monte Carlo", "program": "The DFT code and UppASD 6.0.2", "known_error": "Our tests had too few crystals with such spins to give its error."}, "notes": ["These values belong to the calculated collinear order, which may well not be the real one, and another order would have others.", "The spins are turned slightly, with all the electrons free to relax, and the energy is mapped on E = −Σ J e·e over pairs of unit vectors, so a positive J favours parallel spins.", "The response is on a k-mesh of 45 points, with 252 empty bands and a smearing of 0.05 eV.", "The Curie–Weiss temperature is much rougher than an ordering temperature, and can have the wrong sign where couplings compete.", "With the same couplings, quantum spins S would have mean-field and Curie–Weiss temperatures (S + 1)/S times as large as these classical ones.", "The remaining notes are on the crystal's structure and ground state.", "A partly filled 5f shell has several states in r²SCAN, and a calculation can end in one that is up to 0.1 eV per atom above the lowest, with another gap and another ranking of the magnetic orders.", "The ground state's moments on neptunium are the spins alone, without the orbital moments that spin–orbit coupling brings. The real moments on neptunium, and their order, may be quite different, or they may vanish.", "The ground state's band edges weren't searched for again with spin–orbit coupling, so its gap with that may be too wide. The ground state's two gaps alone don't show whether spin–orbit coupling has inverted the bands.", "With moments on an open 5f shell, the gap in r²SCAN+rVV10 was typically one to two thirds of HSE06's in our tests, both without spin–orbit coupling, which may narrow them.", "With spin–orbit coupling a gap in r²SCAN+rVV10 is usually too narrow, unless the bands are inverted, so it needn't be nearer the real one than the gap without.", "r²SCAN+rVV10 can choose the wrong magnetic order, or give one to a crystal that really has none."], "caution": "Some of these results are doubtful; see the notes after them.", "structure": {"cell": {"a": 7.654, "b": 13.271, "c": 9.184, "beta": 106.22}, "sites": [["Cs", "2a", 0, 0, 0], ["Cs", "4g", 0, 0.3396, 0], ["Sc", "4h", 0, 0.1674, 0.5], ["Np", "2d", 0, 0.5, 0.5], ["Te", "4i", 0.2104, 0, 0.6843], ["Te", "8j", 0.2377, 0.3244, 0.6871]], "relaxed_in": "r²SCAN+rVV10", "starting_structure": "a calculated one from the Alexandria database"}, "values": {"neel_temperature_K": null}, "ground_state": {"method": "r²SCAN+rVV10", "program": "dft", "energy_above_hull_meV_per_atom": 0, "magnetic_order": "antiferromagnetic"}, "notes_on_the_results": {"notes": ["Because of the f moments of Np, none of the figures below is given as a value.", "In this calculation it is an insulator. Its spins are Np 3.99 μB, with what they induce around them. Spin–orbit coupling is left out, and the functional describes the f moments of Np badly, so what follows may be far from the truth.", "The chief couplings in meV, each with the first atom's number of such neighbours and how their spins lie: Np–Np −0.06 (2 at 7.66 Å, opposed), +0.04 (2 at 7.66 Å, parallel), −0.02 (2 at 7.66 Å, opposed).", "All of one atom's couplings add up to: Np +0.22 meV. In such a sum each counts as positive where it favours this order. The model fades them out between 7 and 14 Å, and each sum is of the faded ones, though the chief couplings are given whole. Pairs that the crystal's symmetry relates have different couplings in this order, which no Heisenberg model on a rigid lattice would give. The couplings are therefore averaged, and then add up to: Np +0.03 meV. In the model, parallel spins lie 0.04 meV per spin above this order, with the structure held.", "Cooled in UppASD, the model ends in a spiral or canted state, 0.01 meV per spin below this order. That gain is 36.2% of the cooled state's energy. In that state the Np–Np pairs at 7.66 Å that are parallel in this order have a mean cosine of −0.22, and the Np–Np pairs at 7.66 Å that are opposed in this order have a mean cosine of −0.58. That is for the averaged couplings. With those that were calculated, a small turn lowers this order's energy.", "In a classical Monte Carlo (UppASD) the cooled state orders at 0.08 K, against 0.16 K in mean field. That state isn't the collinear order that was calculated. Couplings from small turns may not hold so far from the calculated order, so they suggest only that turning some spins would lower it. The order's stiffness depends on distant couplings, which fade out of the model between 7 and 14 Å, so the Monte Carlo's figure is rough. The Curie–Weiss temperature is −0.20 K for these classical spins.", "In our tests this response put near neighbours' couplings up to about 4 meV too far in favour of the order that it started from. With couplings as weak as these, that can decide whether the order is stable, and raise its temperature and its magnons' energies and speeds.", "The remaining notes are on the crystal's structure and ground state.", "In its magnetic order, a distortion strains the crystal by up to 0.2%, which is averaged out in the structure that is given."]}, "run_times": {"this_property": ["r²SCAN single point (24 atoms, 18 k-points, spin-polarised, light settings): 41 s on 16 vCPUs (AMD EPYC).", "r²SCAN single point with exchange couplings (24 atoms, 45 k-points, spin-polarised): 36 min on 32 vCPUs (Intel Xeon).", "UppASD, classical Heisenberg Monte Carlo temperature scan with the model's ground state (2 spins and 26 couplings per cell, supercells of some thousands of spins): 86 s on 16 vCPUs (AMD EPYC).", "Together these used 20 vCPU-hours."]}}